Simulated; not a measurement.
{"step": "C2H5* → CH3* + CH2*", "face": "CoSi₂(111)", "about": "Part of a network of reactions for the thermal atomic layer deposition of CoSi2 on itself. The slab was cut from the crystal at rev-vdW-DF2's lattice (a = 5.349 Å), and is 10.7 Å thick, with its lowest 50% of atoms held and Si outermost. In rev-vdW-DF2 it had the lowest surface energy of 18 endings of 9 low-index faces that aren't polar, each in its smallest cell, at chemical potentials midway between those of the film's equilibria with its two neighbouring solids. In rev-vdW-DF2's tests of this slab with Cl, CO and an adatom, a finer k-mesh than the energies' moved an energy of adsorption by up to 0.02 eV (1.6%), a wider cell (where the site was the same) by 0.01 eV (1.2%), and more held layers by 0.09 eV (7.5%), where the percentages are of those energies' mean size.", "method": "Plane-wave PAW DFT in our DFT code. rev-vdW-DF2 made the structures and vibrations, from starts that learned potentials proposed, and r²SCAN+rVV10, optB88-vdW and RPBE are single points on those structures. optB88-vdW is close kin to rev-vdW-DF2, so their agreement shows little, and RPBE has no dispersion, so it binds large fragments too weakly. A star marks what is adsorbed. Each fragment is alone in its cell on a clean face, where a film that grows is crowded and rough. Energies are electronic, with no zero-point energy unless they say so. The slab is Co36Si72, with its lowest 54 atoms held, in a cell of 1.12 nm² by 27.5 Å, with a dipole correction. Its k-mesh is 2×2 shifted for structures and 3×3 shifted for energies, which are extrapolated from a Gaussian smearing of 0.2 eV. Each energy had a search for lower electronic states. rev-vdW-DF2's also tested for a magnet, and the other methods have spin only where it found one. Wavenumbers are with the slab held still, so by the reduced mass the stretch of a bond to one of its atoms is too low, by up to about half where that atom is much the lighter. Reactants and products are each at their lowest found, and apart, from runs that aren't among those timed here. Atoms count as bonded within 1.22 times the sum of their covalent radii plus 0.1 Å, and hollows of different stacking aren't told apart.", "search": "The learned potential PET-MAD began 18 scans and 40 guesses with the bonds half made, and refined the lowest, which it also tried at 24 other places. Another learned potential climbed from 32 copies of the lowest tops. DFT tried 2 of the lowest paths, and a lower one may exist. Moves between sites and conformers are taken to be faster than the step. One calculator jumped between all these structures, which is the likely cause of any warning on its trajectory's energy.", "known_errors": ["Against 15 barriers of small molecules on Ru, Rh, Ir and NiAl, derived from measurements (three are those of functionals that match molecular beams, one of them RPBE), the mean absolute error was 0.41 eV (46% of the mean size) in rev-vdW-DF2, 0.50 (55%) in r²SCAN+rVV10, 0.35 (39%) in optB88-vdW and 0.16 (18%) in RPBE. On average rev-vdW-DF2 put the 7 from the gas 0.56 eV (77%) too low, the 5 splittings on the surface 0.29 eV (31%) too low and the 3 recombinations 0.28 eV (22%) too high. In rev-vdW-DF2, 29 differences between them of over 0.2 eV (0.87 on average) were 58% off, and 86% had the right sign. So rev-vdW-DF2 missed our pass mark (0.2 eV and 25%, with differences under 50% off and 85% right in sign). RPBE met it. Trends between faces are barely tested. No measured case had a halogen, a precursor or a large ligand, or was on Mo or a silicide.", "A random 162 steps were searched again on PET-MAD alone, about three times as hard and from another seed. In rev-vdW-DF2 its top was over 0.1 eV lower (about 14% of a typical barrier) in 24, and that much higher in 11. Only 10 of the lower ones were converged saddles that lead to the products, and those were at most 0.5 eV lower.", "As a test of the program alone, VASP made r²SCAN+rVV10 single points on the same structures for 1099 steps of smaller fragments without spin. Its barriers differed from our DFT code's by a mean 0.004 eV (0.6% of their mean size), and by at most 0.03."], "outcome": "The top is a saddle that was converged on DFT's forces, with a negative curvature along its mode. DFT relaxations from its two sides gave the structures before and after it. Those could stop at 0.05 eV/Å, so either may be a shelf and no true minimum.", "top_above_the_reactants_eV": {"rev-vdW-DF2": 1.71, "r²SCAN+rVV10": 1.71, "optB88-vdW": 1.79, "RPBE": 1.81, "range": "0.10 eV, 6% of their mean size (0.08 eV without RPBE)"}, "reaction_energy_eV": {"rev-vdW-DF2": 0.17, "r²SCAN+rVV10": 0.04, "optB88-vdW": 0.2, "RPBE": 0.28, "range": "0.24 eV, 139% of their mean size (0.16 eV without RPBE)", "signs": "agree"}, "rates": {"about": "By transition-state theory, at kT/h over the highest in free energy of the top and the two sides, with no tunnelling, diffusion or count of equivalent paths. Where two fragments meet, a constant is per site, and is to be multiplied by both coverages. The adsorbate's atoms vibrate harmonically on a rigid slab, with imaginary modes and those under 50 cm⁻¹ raised to that, which understates the entropy of what is loosely bound.", "°C": [200, 300, 400], "forward": {"rev-vdW-DF2_zero_point_change_to_the_top_eV": -0.08, "rev-vdW-DF2_prefactor_over_the_top_at_300_°C_per_s": "1.8e+12", "log10_rate_constant_per_s": {"rev-vdW-DF2": [-5.2, -2.1, 0.1], "r²SCAN+rVV10": [-5.2, -2.1, 0.1], "optB88-vdW": [-6.0, -2.8, -0.5], "RPBE": [-6.2, -3.0, -0.6], "range": [1.0, 0.9, 0.7], "range_without_RPBE": [0.8, 0.7, 0.6]}}, "backward": {"rev-vdW-DF2_zero_point_change_to_the_top_eV": 0.01, "rev-vdW-DF2_prefactor_over_the_top_at_300_°C_per_s": "3.6e+12", "log10_rate_constant_per_s": {"rev-vdW-DF2": [-3.9, -1.0, 1.0], "r²SCAN+rVV10": [-5.4, -2.2, 0.0], "optB88-vdW": [-4.5, -1.5, 0.6], "RPBE": [-3.9, -1.0, 1.0], "range": [1.5, 1.2, 1.0], "range_without_RPBE": [1.5, 1.2, 1.0]}}}, "in_rev-vdW-DF2": {"apart": {"C2H5*": "C to 1 Si", "CH2*": "C to 1 Co and 1 Si", "CH3*": "C to 1 Si"}, "along_the_path": {"before": {"eV_against_the_top_on_the_structures_mesh": -1.73, "parting_C1–C4_Å": 1.53, "bonded": "C to 1 Si"}, "top": {"eV_against_the_top_on_the_structures_mesh": 0.0, "parting_C1–C4_Å": 2.09, "bonded": "C to 1 Co and 1 Si; C to 1 Si"}, "after": {"eV_against_the_top_on_the_structures_mesh": -1.51, "parting_C1–C4_Å": 3.31, "bonded": "C to 1 Co and 1 Si; C to 1 Si"}}, "at_the_top": {"bonds_to_the_slab_Å": {"C1–Si(s)": [2.0], "C1–Co(s)": [2.01], "C4–Si(s)": [2.13]}, "own_bonds_Å": {"C1–H2": 1.09, "C1–H3": 1.1, "C4–H5": 1.09, "C4–H6": 1.09, "C4–H7": 1.1}, "bader_charge_e": -0.68, "bader_charges_e": {"C1": -0.59, "H2": 0.06, "H3": 0.05, "C4": -0.36, "H5": 0.05, "H6": 0.05, "H7": 0.06}, "work_function_eV": {"clean": 5.15, "with_it": 4.5}, "d_band_centre_of_the_bonded_atoms_when_clean_eV": -1.26, "largest_move_of_a_slab_atom_Å": 0.2, "wavenumbers_cm-1": "469i 117 135 210 238 350 515 682 745 807 955 1041 1187 1334 1362 1399 2909 2975 3026 3080 3095", "structure_Å": "C1 0.00 0.00 1.37; H2 0.72 -0.37 2.10; H3 -0.57 0.86 1.74; C4 -1.34 -1.38 2.20; H5 -1.48 -0.64 2.98; H6 -0.67 -2.20 2.49; H7 -2.33 -1.77 1.93; Co(s) 0.79 0.09 -0.48; Si(s) -1.15 -1.04 0.10"}}, "run_times": ["a search for a fragment's poses with the learned potential PET-MAD (115 atoms): 336 s on 16 vCPUs (AMD EPYC).", "a search for a step's saddles with the learned potential PET-MAD (115 atoms): 2,596 s on 16 vCPUs (AMD EPYC).", "rev-vdW-DF2 search for a saddle and its ends in our DFT code, with the learned potential PET-MAD choosing the steps (115 atoms): 997 s on 16 vCPUs (AMD EPYC).", "rev-vdW-DF2 relaxation of a slab in our DFT code (108 atoms): 32 s on 16 vCPUs (AMD EPYC).", "rev-vdW-DF2 single point on a slab in our DFT code, with a search for lower electronic states, 3 runs (108 to 115 atoms): 19 to 432 s each on 16 vCPUs (AMD EPYC).", "r²SCAN+rVV10 single point on a slab in our DFT code, with a search for lower electronic states, 2 runs (108 to 115 atoms): 115 to 224 s each on 16 vCPUs (AMD EPYC).", "optB88-vdW single point on a slab in our DFT code, with a search for lower electronic states, 2 runs (108 to 115 atoms): 45 to 84 s each on 16 vCPUs (AMD EPYC).", "RPBE single point on a slab in our DFT code, with a search for lower electronic states, 2 runs (108 to 115 atoms): 34 to 68 s each on 16 vCPUs (AMD EPYC).", "searches for saddles and their ends with a learned potential, and not DFT (115 atoms): 30 s on one shared H100.", "rev-vdW-DF2 force constants of an adsorbate by finite differences in our DFT code, 2 runs (115 atoms): 424 to 588 s each on 16 vCPUs (AMD EPYC)."]}